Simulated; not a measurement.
{"material": "amorphous Hf₅₀La₅₀ oxide", "family": "amorphous high-κ oxides", "design": {"base": "La", "second": "Hf", "second_percent": 50, "third": null, "third_percent": 0, "fourth": null, "fourth_percent": 0, "nitrogen": 0}, "nominal_atomic_percent": {"Hf": 18.18, "La": 18.18, "O": 63.64}, "method": "One cell of this glass, which learned potentials quenched from the melt and DFT then relaxed. One cell's values scatter about the glass's. Springs kept the hot anions from pairing. So fast a quench leaves more disorder than a real glass has, and the composition may really crystallise or unmix. VASP then calculated the cells in r²SCAN+rVV10 at one k-point, without spin. A cell counts as relaxed if no force is over 0.15 eV/Å. A learned potential proposes how the ions follow a strain or a field, and directions in which it slides are pinned. That can leave one cell's modulus a fifth too high. The moduli are Voigt's averages, an upper bound. Neighbours are counted within 1.32 times the cation's usual distance to its three nearest anions, and their means are over the cations. The mean bond length averages each kind of bond's median. The formation energy is from the elements' crystals and molecules, whose runs had their own cutoff and k-meshes, with no correction. The electrons' responses are plain r²SCAN's. The spectrum is of independent electrons on a finer mesh, with the empty bands raised by HSE06's shift. Tauc's line is fitted where α is 30,000 to 200,000 per cm, and no gap is given where it ends well below the cells' lowest transitions. The index is at 633 nm, from ε∞ in a finite field, with that spectrum's dispersion.", "check_against_measurements": {"summary": "Against measurements on dense films and bulk glasses of oxides and oxynitrides, this method's mean error, and its root-mean-square error in a change, were: density 1% low and 5% (45 cases); Young's modulus 18% low and 21% (29 cases); index 1% high and 3% (34 cases); dielectric constant κ 3% low and 37% (76 cases); Tauc gap 13% low and 23% (31 cases, and 1 with no value). Over amorphous materials of all sorts, they were 1% high and 2% for 50 bond lengths, and 1% high and 13% for 53 coordination numbers. No formation energy or thermal conductivity was compared.", "properties": {"density": {"bar": "met", "least_change_taken_as_resolved": "12%"}, "Young's modulus": {"bar": "missed, with an error in a change of 21% (23% among films), against a bar of 11% and 64% for predicting no change", "least_change_taken_as_resolved": "26%"}, "refractive index": {"bar": "missed, with an error in a change of 4.1% among films, against a bar of 3.5% and 19% for predicting no change", "least_change_taken_as_resolved": "7%"}, "dielectric constant κ": {"bar": "missed, with an error in a change of 37% (45% among films), against a bar of 15% and 90% for predicting no change", "least_change_taken_as_resolved": "57%"}, "Tauc gap": {"bar": "missed, with an error in a change of 23%, against a bar of 9% and 39% for predicting no change", "least_change_taken_as_resolved": "26%"}, "mean bond length": {"bar": "missed, with an error in a change of 2.7% among films, against a bar of 2% and 22% for predicting no change", "least_change_taken_as_resolved": "4%"}, "mean coordination number": {"bar": "missed, with an error in a change of 13% (15% among films), against a bar of 10% and 69% for predicting no change", "least_change_taken_as_resolved": "17%"}}}, "known_limit": "In the comparison with measurements, five of nine films with much La or Zr had a calculated κ of 1.6 to 1.8 times the measured one, though two of LaLuO₃ had a third too little. So a rise in κ that comes from adding either may not be real.", "atoms_in_the_cell": {"Hf": 18, "La": 18, "O": 63}, "density_g_per_cm3": 7.894, "youngs_modulus_gpa": 99.679, "mean_coordination": 6.722, "mean_bond_length_angstrom": 2.333, "formation_energy_ev_per_atom": -3.783, "bulk_modulus_gpa": 90.899, "shear_modulus_gpa": 37.836, "failures": [], "structure_from_the_learned_potential": {"cubic_cell_side_angstrom": 11.289, "positions_angstrom": {"Hf": [[1.881, 5.225, 0.197], [7.237, 7.58, 5.267], [9.911, 10.261, 8.644], [0.752, 10.554, 11.025], [0.781, 10.719, 3.077], [10.665, 1.4, 6.252], [5.359, 10.291, 6.98], [3.776, 7.286, 7.203], [2.498, 0.829, 8.732], [4.135, 4.363, 2.328], [0.695, 7.153, 9.467], [10.032, 4.902, 0.873], [4.685, 9.995, 3.822], [6.012, 1.097, 10.106], [7.231, 9.733, 11.086], [4.836, 4.789, 5.403], [9.216, 5.031, 7.464], [6.433, 1.841, 2.555]], "La": [[1.655, 9.893, 6.359], [7.165, 2.105, 6.984], [6.917, 7.339, 8.622], [8.306, 10.675, 4.821], [9.954, 8.068, 1.955], [9.436, 1.143, 1.189], [4.069, 4.042, 8.987], [3.404, 1.117, 0.852], [3.659, 1.734, 4.948], [10.7, 7.454, 5.705], [11.269, 2.715, 9.736], [8.64, 4.231, 4.143], [2.581, 7.339, 3.5], [7.122, 4.243, 11.097], [0.947, 3.406, 3.211], [3.901, 8.562, 10.423], [1.276, 4.487, 6.731], [6.318, 7.205, 2.042]], "O": [[5.748, 2.157, 0.717], [0.613, 0.429, 7.762], [8.318, 9.281, 9.436], [7.37, 6.143, 3.898], [9.026, 8.429, 4.37], [5.805, 0.193, 5.336], [4.85, 8.805, 8.239], [8.129, 5.383, 9.112], [11.195, 8.977, 10.027], [2.306, 5.361, 2.25], [7.723, 4.233, 6.343], [10.851, 9.101, 7.307], [11.086, 11.043, 4.997], [1.992, 10.575, 1.375], [6.424, 2.905, 9.239], [0.526, 8.642, 3.475], [4.099, 9.06, 5.672], [3.496, 4.071, 0.192], [7.823, 0.442, 2.801], [3.035, 4.063, 4.727], [8.05, 3.06, 2.088], [3.439, 0.103, 7.082], [4.181, 8.663, 2.45], [8.399, 6.036, 1.022], [10.718, 10.227, 1.451], [10.415, 0.266, 10.199], [10.485, 5.048, 2.789], [3.517, 5.269, 6.936], [4.557, 5.921, 3.637], [6.206, 0.278, 8.282], [2.571, 10.772, 4.176], [10.928, 6.182, 8.025], [8.001, 9.04, 1.443], [2.236, 7.866, 8.396], [6.199, 7.989, 10.879], [2.126, 2.769, 8.201], [0.137, 1.3, 2.589], [4.87, 0.479, 2.844], [7.053, 9.238, 6.57], [9.378, 3.326, 11.039], [2.006, 7.285, 5.786], [8.529, 6.869, 6.702], [0.544, 3.762, 0.69], [2.172, 7.21, 11.121], [6.414, 8.969, 3.945], [1.586, 5.08, 9.482], [1.475, 1.217, 10.638], [11.08, 6.322, 0.005], [5.342, 10.6, 11.007], [3.067, 2.573, 2.571], [8.987, 1.882, 5.188], [5.608, 5.172, 1.262], [10.253, 3.15, 7.616], [7.745, 0.438, 10.948], [9.142, 0.247, 7.287], [5.54, 3.299, 3.731], [0.899, 2.455, 5.438], [4.689, 6.362, 8.961], [4.043, 1.588, 9.802], [10.447, 5.094, 5.619], [5.031, 3.052, 6.465], [2.396, 10.322, 9.773], [5.609, 6.622, 6.205]]}}, "structure_relaxed_by_dft": {"cubic_cell_side_angstrom": 11.224, "positions_angstrom": {"Hf": [[1.855, 5.193, 0.19], [7.209, 7.535, 5.244], [9.854, 10.206, 8.573], [0.737, 10.494, 10.965], [0.772, 10.657, 3.062], [10.602, 1.394, 6.206], [5.337, 10.23, 6.939], [3.757, 7.24, 7.167], [2.475, 0.817, 8.679], [4.106, 4.343, 2.35], [0.673, 7.123, 9.396], [9.955, 4.852, 0.87], [4.651, 9.951, 3.789], [5.985, 1.103, 10.05], [7.183, 9.684, 11.037], [4.933, 4.782, 5.379], [9.15, 5.0, 7.416], [6.408, 1.839, 2.529]], "La": [[1.645, 9.816, 6.323], [7.142, 2.085, 6.951], [6.881, 7.326, 8.565], [8.283, 10.593, 4.765], [9.925, 7.991, 1.903], [9.402, 1.148, 1.179], [4.041, 4.016, 8.943], [3.382, 1.107, 0.842], [3.632, 1.753, 4.954], [10.655, 7.38, 5.628], [11.191, 2.705, 9.658], [8.583, 4.198, 4.105], [2.585, 7.316, 3.483], [7.051, 4.254, 11.019], [0.942, 3.421, 3.222], [3.874, 8.513, 10.392], [1.3, 4.487, 6.7], [6.283, 7.184, 2.048]], "O": [[5.7, 2.179, 0.709], [0.562, 0.398, 7.728], [8.261, 9.249, 9.382], [7.203, 6.015, 3.964], [8.966, 8.307, 4.283], [5.783, 0.193, 5.301], [4.82, 8.768, 8.209], [8.079, 5.368, 9.061], [11.098, 8.917, 9.998], [2.288, 5.356, 2.232], [7.611, 4.244, 6.296], [10.798, 8.987, 7.291], [10.996, 10.946, 4.957], [1.994, 10.489, 1.365], [6.387, 2.898, 9.176], [0.527, 8.575, 3.46], [4.058, 8.97, 5.635], [3.463, 4.036, 0.182], [7.798, 0.447, 2.78], [3.077, 4.064, 4.667], [8.027, 3.061, 2.045], [3.423, 0.095, 7.034], [4.187, 8.633, 2.387], [8.344, 6.023, 1.055], [10.653, 10.197, 1.462], [10.335, 0.275, 10.131], [10.433, 5.087, 2.782], [3.54, 5.238, 6.878], [4.53, 5.923, 3.644], [6.187, 0.264, 8.238], [2.568, 10.689, 4.151], [10.874, 6.09, 7.971], [7.97, 8.999, 1.45], [2.22, 7.84, 8.344], [6.172, 7.939, 10.836], [2.101, 2.736, 8.128], [0.153, 1.317, 2.596], [4.852, 0.49, 2.818], [7.031, 9.172, 6.554], [9.299, 3.318, 10.927], [1.962, 7.191, 5.758], [8.511, 6.83, 6.665], [0.518, 3.73, 0.697], [2.116, 7.182, 11.062], [6.374, 8.916, 3.94], [1.587, 5.039, 9.404], [1.456, 1.21, 10.577], [10.989, 6.266, 11.195], [5.293, 10.56, 10.974], [3.048, 2.56, 2.563], [8.944, 1.898, 5.122], [5.546, 5.172, 1.254], [10.136, 3.086, 7.554], [7.702, 0.453, 10.91], [9.061, 0.216, 7.186], [5.558, 3.296, 3.717], [0.95, 2.399, 5.418], [4.647, 6.329, 8.949], [4.021, 1.567, 9.726], [10.401, 5.022, 5.568], [5.009, 3.023, 6.444], [2.365, 10.254, 9.707], [5.615, 6.607, 6.244]]}}, "run_times": ["melt and quench on the learned potential PET-MAD-S 1.6, 6 runs (99 atoms): 11,687 to 22,250 s each on 4 vCPUs (AMD EPYC).", "r²SCAN+rVV10 relaxation in VASP, 6 runs (99 atoms): 528 to 6,086 s each on 16 vCPUs (AMD EPYC, Intel Xeon).", "r²SCAN response to a field in VASP, 4 runs (99 atoms): 1,940 to 4,527 s each on 16 vCPUs (AMD EPYC, Intel Xeon).", "r²SCAN+rVV10 force constants in VASP, 4 runs (99 atoms): 1,030 to 1,768 s each on 16 vCPUs (AMD EPYC, Intel Xeon).", "r²SCAN+rVV10 elastic constants in VASP, 6 runs (99 atoms): 1,671 to 4,473 s each on 16 vCPUs (AMD EPYC, Intel Xeon).", "HSE06 levels in VASP, 4 runs (99 atoms): 299 to 805 s each on 16 vCPUs (AMD EPYC, Intel Xeon).", "r²SCAN optical spectrum in VASP, 4 runs (99 atoms): 818 to 1,587 s each on 16 vCPUs (AMD EPYC, Intel Xeon)."]}